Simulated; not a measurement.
{"formula": "Ti5AuAl2", "space_group": "I4/mmm", "property": "Bader charges", "method": {"name": "r²SCAN, with Bader's analysis of the density", "program": "our DFT code", "known_error": "In our tests on over 100 crystals, our DFT code's and VASP's mean charges of an element differed by 0.01 e in the median, and by about 0.3 e at most, in perchlorates, where our DFT code's match a calculation with all the electrons."}, "notes": ["A Bader charge is not an oxidation state: in a salt it's usually smaller, and in an alloy it also counts how the atoms share the space.", "Our own script averages the atoms' charges, and gives any maximum of the density on a bond between two like atoms of a non-metal or metalloid to those atoms.", "Electrons between the atoms, as in an electride, count as an atom's unless the density has a maximum there.", "The values leave out spin–orbit coupling.", "The remaining notes are on the crystal's structure and ground state.", "r²SCAN can give a metal moments that are too large, or that the real one lacks, and can choose the wrong order."], "caution": "The crystal's structure or ground state is in some doubt; see the notes after the results.", "structure": {"cell": {"a": 4.004, "c": 16.534}, "sites": [["Ti", "2a", 0, 0, 0], ["Ti", "8g", 0, 0.5, 0.128], ["Au", "2b", 0, 0, 0.5], ["Al", "4e", 0, 0, 0.2497]], "relaxed_in": "r²SCAN", "starting_structure": "a calculated one from the Alexandria database"}, "values": {"mean_charges_e": {"Ti": 0.82, "Au": -2.37, "Al": -0.86}, "mean_basin_volumes_Å3": {"Ti": 13.1, "Au": 27.6, "Al": 19.7}}, "ground_state": {"method": "r²SCAN", "program": "our DFT code", "energy_above_hull_meV_per_atom": 65, "magnetic_order": "antiferromagnetic", "kind_of_order_is_decided_in_this_method": false}, "notes_on_the_results": {"notes": ["The remaining notes are on the crystal's structure and ground state.", "The magnetic order is undecided, since the lowest states are too close to rank with confidence."]}, "run_times": {"this_property": ["Our DFT code, r²SCAN single point with Bader charges (16 atoms, 392 k-points, spin-polarised): 59 s on 16 vCPUs (AMD EPYC)."]}}